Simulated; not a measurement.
{"material": "amorphous Al₂Si₂O₇ on InP", "family": "amorphous insulators on silicon, germanium and other cubic channels", "design": {"channel": "InP", "host": "Si", "guest": "Al", "share": 0.5, "nitrogen": 0}, "what": "one periodic stack of amorphous Al₂Si₂O₇ and InP(001), with two interfaces", "formula": "Al30In48O117P40Si30", "method": "A stack is periodic, with two abrupt interfaces on InP(001), and has no native oxide, interlayer, hydrogen or fixed charge. Both of the channel's faces end in In. The insulator has just enough extra anions to take the electrons of the faces' cut bonds. The insulator was melted and quenched between the faces by the learned potential PET-MAD, with every mass set to 25 u, under restraints that keep the channel whole, its back bonds free of anions, the anions apart and the film unpolarised. Then r²SCAN relaxed it for up to about eight steps at one k-point, with the channel's inner planes held, and lined up the two sides by the potentials at their atoms. The insulator's edges are medians over 6 cells of the glass alone, which PET-MAD quenched and r²SCAN relaxed. They are from PBE0 with 1/ε∞ of exact exchange, in one snapshot of PET-MAD's zero-point and 300 K vibrations. The channel's edges are HSE06's at r²SCAN's lattice, with the valence edge raised as spin–orbit coupling raises r²SCAN's. The code is our DFT code, but for the channel's lattice and spin–orbit shift and the glass's ε∞, which are VASP's.", "check_against_measurements": {"summary": "This method failed its check, against internal photoemission from one group on 12 channels and photoemission from seven groups on silicon. Between channels, a change in the insulator's conduction edge over the channel's valence edge was 0.68 eV off (root mean square), where 0.5 was allowed and predicting no change gives 0.70. A change of insulator was 0.69 eV off for electrons, against 0.64, and 0.87 for holes, against 0.92. Without silica, both were about twice as far off as predicting no change. Against internal photoemission, the conduction edges of insulators other than silica lay 0.5 eV too low on silicon, on average, and 0.5 eV too high on germanium. Barriers for holes were 0.7 eV too high on average, and Al₂O₃'s and HfO₂'s on silicon 0.9 to 2.3 eV too high. Nine of the alloy channels weren't compared, SiGe among them. The channel's gap, which the barrier for electrons subtracts, is unchecked, as are the density, the permittivity and the bonds.", "properties": {}}, "caveats": ["The potential feels no long-range field, and it sets where the ions near the interface end up, and so the interface's dipole. Melting eight pairs again in r²SCAN moved their mean barriers by up to 0.7 eV, and the standard errors leave that out.", "A stack has a gap if r²SCAN gives it over 0.3 eV at its one k-point. The others are averaged in, and the mean is unsound if they are the majority.", "By our own rule, a cell is partly crystallised if its cations' strongest Bragg peak is over half a perfect crystal's. Glassy ones have 0.15 to 0.4 of it, and some lie between.", "The hybrid's gaps of these glasses can miss those of real films by about 2 eV either way. Silica's is 9.9 eV against a measured 8.9 (Afanas'ev and Stesmans, 2000)."], "against_photoemission": "This very pair wasn't compared. In the check's Al₂O₃ on InP, the insulator's conduction edge over the channel's valence edge is within 0.1 eV of one group's measured value, and the barrier for holes is 1.08 eV above what follows from that group's gap of the insulator. This design may miss by another amount.", "this_stack": {"electron_barrier_ev": 4.469, "hole_barrier_ev": 2.756, "r2scan_gap_at_one_k_point_ev": 1.547}, "mean_of_all_stacks": {"electron_barrier_ev": 4.414, "hole_barrier_ev": 2.811, "percent_with_a_gap": 100.0}, "partly_crystallised": false, "strongest_bragg_peak_of_the_cations": 0.208, "mean_atom_of_the_channel_faces": {"bonds_to_insulator_anions": 2.438, "bonds_to_insulator_cations": 0.562, "bonds_along_the_face": 0.0, "share_with_under_four_bonds": 0.062}, "largest_force_left_ev_angstrom": 0.109, "quench_ps": 14.1, "structure_from_learned_potential": {"lattice_angstrom": [[11.81, 0.0, 0.0], [0.0, 11.81, 0.0], [0.0, 0.0, 34.821]], "sites_fractional": [["In", 0.012, 0.0055, 0.4221], ["In", 0.2208, 0.2636, 0.4304], ["In", 0.0166, 0.506, 0.4183], ["In", 0.2714, 0.7594, 0.4216], ["In", 0.493, 0.9875, 0.4187], ["In", 0.7462, 0.2491, 0.4228], ["In", 0.5577, 0.5416, 0.4163], ["In", 0.7598, 0.7545, 0.4258], ["P", 0.1361, 0.3785, 0.3776], ["P", 0.3703, 0.1379, 0.3875], ["P", 0.1314, 0.8741, 0.3818], ["P", 0.3878, 0.6255, 0.3813], ["P", 0.624, 0.3727, 0.3794], ["P", 0.8823, 0.1329, 0.3811], ["P", 0.627, 0.8697, 0.3788], ["P", 0.8799, 0.6292, 0.3817], ["In", 0.0038, 0.2537, 0.3382], ["In", 0.2544, 0.0075, 0.3409], ["In", 0.0033, 0.7528, 0.3388], ["In", 0.26, 0.5066, 0.3383], ["In", 0.4938, 0.2467, 0.3394], ["In", 0.7526, 0.0029, 0.3403], ["In", 0.5021, 0.7529, 0.337], ["In", 0.7542, 0.5019, 0.3387], ["P", 0.125, 0.125, 0.2968], ["P", 0.375, 0.375, 0.2968], ["P", 0.125, 0.625, 0.2968], ["P", 0.375, 0.875, 0.2968], ["P", 0.625, 0.125, 0.2968], ["P", 0.875, 0.375, 0.2968], ["P", 0.625, 0.625, 0.2968], ["P", 0.875, 0.875, 0.2968], ["In", 0.0, 0.0, 0.2544], ["In", 0.25, 0.25, 0.2544], ["In", 0.0, 0.5, 0.2544], ["In", 0.25, 0.75, 0.2544], ["In", 0.5, 0.0, 0.2544], ["In", 0.75, 0.25, 0.2544], ["In", 0.5, 0.5, 0.2544], ["In", 0.75, 0.75, 0.2544], ["P", 0.125, 0.375, 0.212], ["P", 0.375, 0.125, 0.212], ["P", 0.125, 0.875, 0.212], ["P", 0.375, 0.625, 0.212], ["P", 0.625, 0.375, 0.212], ["P", 0.875, 0.125, 0.212], ["P", 0.625, 0.875, 0.212], ["P", 0.875, 0.625, 0.212], ["In", 0.0, 0.25, 0.1696], ["In", 0.25, 0.0, 0.1696], ["In", 0.0, 0.75, 0.1696], ["In", 0.25, 0.5, 0.1696], ["In", 0.5, 0.25, 0.1696], ["In", 0.75, 0.0, 0.1696], ["In", 0.5, 0.75, 0.1696], ["In", 0.75, 0.5, 0.1696], ["P", 0.125, 0.125, 0.1272], ["P", 0.375, 0.375, 0.1272], ["P", 0.125, 0.625, 0.1272], ["P", 0.375, 0.875, 0.1272], ["P", 0.625, 0.125, 0.1272], ["P", 0.875, 0.375, 0.1272], ["P", 0.625, 0.625, 0.1272], ["P", 0.875, 0.875, 0.1272], ["In", 0.0003, 0.0023, 0.0871], ["In", 0.2551, 0.2482, 0.0852], ["In", 0.0033, 0.497, 0.086], ["In", 0.2565, 0.7487, 0.084], ["In", 0.5037, 0.9934, 0.0834], ["In", 0.7463, 0.2518, 0.0857], ["In", 0.4927, 0.5048, 0.0821], ["In", 0.7533, 0.7454, 0.0874], ["P", 0.1325, 0.3759, 0.0419], ["P", 0.3689, 0.1175, 0.0407], ["P", 0.1348, 0.887, 0.0476], ["P", 0.3764, 0.6315, 0.0343], ["P", 0.6178, 0.3702, 0.0421], ["P", 0.8817, 0.1332, 0.0474], ["P", 0.6365, 0.8647, 0.0435], ["P", 0.8844, 0.6312, 0.0444], ["In", 0.0117, 0.2412, 0.0015], ["In", 0.2295, 0.0145, 0.9956], ["In", 0.9923, 0.7826, 0.0063], ["In", 0.1909, 0.5468, 0.0025], ["In", 0.5134, 0.2208, 0.0014], ["In", 0.7772, 0.9944, 0.0074], ["In", 0.5342, 0.7443, 0.9925], ["In", 0.7714, 0.4824, 0.01], ["O", 0.0503, 0.3713, 0.6409], ["O", 0.0677, 0.6858, 0.5006], ["O", 0.7844, 0.1525, 0.7394], ["O", 0.2764, 0.9217, 0.7489], ["Si", 0.6821, 0.1346, 0.861], ["O", 0.6427, 0.6473, 0.4482], ["O", 0.0901, 0.1038, 0.9761], ["Al", 0.8037, 0.4027, 0.5735], ["O", 0.3286, 0.8865, 0.5364], ["O", 0.9631, 0.1181, 0.6852], ["Al", 0.9276, 0.0364, 0.8728], ["Al", 0.0499, 0.23, 0.6682], ["O", 0.0282, 0.1104, 0.9038], ["O", 0.7472, 0.1339, 0.6544], ["Si", 0.8682, 0.411, 0.4823], ["Si", 0.1772, 0.6192, 0.484], ["O", 0.6196, 0.6769, 0.8334], ["O", 0.1165, 0.6971, 0.9121], ["Si", 0.7085, 0.6716, 0.869], ["O", 0.0253, 0.3145, 0.9329], ["O", 0.0688, 0.8231, 0.7218], ["Al", 0.6339, 0.4218, 0.7667], ["Al", 0.0493, 0.3556, 0.8162], ["O", 0.1519, 0.6069, 0.4376], ["O", 0.5612, 0.3396, 0.6663], ["O", 0.3176, 0.4506, 0.6436], ["Si", 0.9342, 0.0319, 0.5065], ["Si", 0.9359, 0.6619, 0.5082], ["O", 0.7925, 0.4965, 0.9483], ["O", 0.5564, 0.3279, 0.7416], ["O", 0.4254, 0.0805, 0.5593], ["Al", 0.0138, 0.4591, 0.6816], ["Al", 0.8316, 0.841, 0.9251], ["Al", 0.6153, 0.0049, 0.9471], ["Si", 0.4296, 0.7867, 0.6875], ["Al", 0.382, 0.8164, 0.498], ["Al", 0.2945, 0.4408, 0.6914], ["O", 0.971, 0.3375, 0.7062], ["O", 0.7913, 0.0795, 0.8809], ["O", 0.8628, 0.9417, 0.7052], ["O", 0.363, 0.607, 0.5948], ["Si", 0.7463, 0.0065, 0.4581], ["O", 0.9414, 0.9246, 0.9067], ["O", 0.9282, 0.5727, 0.6753], ["O", 0.5141, 0.7755, 0.5138], ["Si", 0.2966, 0.0197, 0.7802], ["Si", 0.3073, 0.0045, 0.5581], ["O", 0.5866, 0.0553, 0.8415], ["O", 0.4337, 0.2355, 0.94], ["O", 0.8549, 0.7612, 0.4862], ["Si", 0.8001, 0.6131, 0.6651], ["Al", 0.4356, 0.6134, 0.753], ["O", 0.3881, 0.878, 0.4504], ["O", 0.9701, 0.2621, 0.785], ["O", 0.8923, 0.548, 0.4866], ["O", 0.8261, 0.625, 0.8507], ["O", 0.7373, 0.9237, 0.9526], ["O", 0.5159, 0.1408, 0.6995], ["O", 0.6059, 0.1143, 0.9133], ["O", 0.8742, 0.3531, 0.5248], ["O", 0.3323, 0.0327, 0.9402], ["O", 0.2201, 0.0749, 0.5323], ["Al", 0.0564, 0.2905, 0.7439], ["Si", 0.0638, 0.984, 0.7966], ["Al", 0.3983, 0.9002, 0.924], ["O", 0.5485, 0.5152, 0.6214], ["Al", 0.9335, 0.4271, 0.9457], ["Al", 0.7107, 0.3485, 0.835], ["O", 0.8924, 0.3627, 0.9901], ["O", 0.1353, 0.392, 0.7742], ["O", 0.8727, 0.9416, 0.535], ["O", 0.4433, 0.9167, 0.8782], ["O", 0.028, 0.9714, 0.4809], ["O", 0.5999, 0.3895, 0.9381], ["O", 0.7493, 0.3751, 0.4628], ["Al", 0.8398, 0.803, 0.7199], ["O", 0.2949, 0.7885, 0.6817], ["O", 0.8611, 0.2445, 0.5852], ["Si", 0.3418, 0.154, 0.9161], ["O", 0.9708, 0.026, 0.8269], ["Al", 0.738, 0.198, 0.611], ["Si", 0.634, 0.4307, 0.6424], ["Al", 0.0121, 0.9888, 0.7072], ["O", 0.0855, 0.2873, 0.8587], ["O", 0.1432, 0.9039, 0.9479], ["O", 0.6973, 0.9152, 0.4895], ["O", 0.2221, 0.2188, 0.915], ["O", 0.6261, 0.2682, 0.8696], ["O", 0.8136, 0.4057, 0.8651], ["O", 0.1356, 0.1205, 0.4452], ["Al", 0.7835, 0.6428, 0.5745], ["O", 0.3919, 0.13, 0.8735], ["O", 0.9161, 0.7229, 0.9455], ["O", 0.2641, 0.9832, 0.6013], ["O", 0.9097, 0.6827, 0.5519], ["O", 0.7853, 0.6633, 0.6229], ["O", 0.6481, 0.0864, 0.44], ["Al", 0.9626, 0.2577, 0.5504], ["O", 0.3678, 0.3066, 0.7023], ["O", 0.9921, 0.4862, 0.8272], ["Si", 0.4622, 0.0435, 0.6713], ["O", 0.646, 0.578, 0.8969], ["O", 0.6157, 0.5955, 0.9732], ["Si", 0.7891, 0.8468, 0.5163], ["O", 0.3263, 0.0831, 0.6738], ["Al", 0.2056, 0.0475, 0.6405], ["O", 0.3205, 0.7794, 0.935], ["O", 0.4228, 0.6068, 0.8039], ["O", 0.4024, 0.9965, 0.8088], ["O", 0.0695, 0.8448, 0.7974], ["O", 0.737, 0.7838, 0.892], ["O", 0.7179, 0.5001, 0.6706], ["O", 0.0365, 0.5376, 0.9636], ["O", 0.4798, 0.7053, 0.654], ["O", 0.5058, 0.0548, 0.6286], ["Si", 0.5536, 0.5786, 0.8107], ["O", 0.0054, 0.1408, 0.5235], ["Si", 0.5748, 0.8008, 0.5534], ["O", 0.1965, 0.5016, 0.5044], ["O", 0.1513, 0.2297, 0.7101], ["O", 0.9282, 0.4698, 0.5903], ["O", 0.0381, 0.0323, 0.7543], ["O", 0.086, 0.3395, 0.5613], ["O", 0.1529, 0.5229, 0.5981], ["O", 0.833, 0.0922, 0.4809], ["Si", 0.0904, 0.236, 0.9009], ["O", 0.3198, 0.1374, 0.7581], ["Si", 0.539, 0.0539, 0.5834], ["Si", 0.4557, 0.023, 0.8498], ["Si", 0.5081, 0.2776, 0.7028], ["Si", 0.6579, 0.5142, 0.9374], ["O", 0.5956, 0.4479, 0.8205], ["Si", 0.0537, 0.4297, 0.5981], ["O", 0.1144, 0.6439, 0.7652], ["O", 0.9714, 0.3728, 0.4541], ["O", 0.6436, 0.1381, 0.5782], ["O", 0.309, 0.4, 0.5667], ["Al", 0.1457, 0.1295, 0.4961], ["O", 0.1303, 0.1675, 0.6327], ["O", 0.7293, 0.5187, 0.5573], ["O", 0.4819, 0.9161, 0.686], ["O", 0.5567, 0.7066, 0.5853], ["O", 0.7056, 0.3528, 0.6119], ["O", 0.1504, 0.4805, 0.7022], ["O", 0.1881, 0.0309, 0.8093], ["Si", 0.8965, 0.5105, 0.8576], ["O", 0.9033, 0.745, 0.7595], ["Al", 0.8171, 0.0961, 0.6954], ["O", 0.5136, 0.8914, 0.9555], ["Al", 0.5665, 0.261, 0.9154], ["Al", 0.2066, 0.8703, 0.7087], ["O", 0.7605, 0.3696, 0.7838], ["O", 0.9354, 0.9329, 0.9824], ["O", 0.6258, 0.0922, 0.9889], ["O", 0.7158, 0.7745, 0.5474], ["O", 0.9587, 0.5311, 0.9009], ["Al", 0.8216, 0.2274, 0.7785], ["O", 0.7614, 0.7097, 0.695], ["O", 0.5843, 0.5629, 0.7627], ["O", 0.8261, 0.9285, 0.4303], ["Si", 0.4837, 0.6336, 0.6149], ["Si", 0.2898, 0.4915, 0.6005], ["Al", 0.2887, 0.1786, 0.7127], ["O", 0.2859, 0.7063, 0.4821], ["O", 0.3284, 0.5228, 0.7348], ["Si", 0.0074, 0.6312, 0.9295], ["Al", 0.023, 0.9977, 0.9441], ["O", 0.208, 0.2723, 0.4925], ["O", 0.1376, 0.9705, 0.6782], ["O", 0.7493, 0.1993, 0.823], ["Si", 0.1878, 0.7748, 0.9427], ["O", 0.5752, 0.9256, 0.5708], ["Si", 0.0393, 0.7577, 0.7629], ["Al", 0.2125, 0.3762, 0.53], ["O", 0.4626, 0.7328, 0.7281], ["O", 0.1564, 0.7133, 0.9841], ["Al", 0.178, 0.5215, 0.751]]}, "structure_after_r2scan": {"lattice_angstrom": [[11.81, 0.0, 0.0], [0.0, 11.81, 0.0], [0.0, 0.0, 34.821]], "sites_fractional": [["In", 0.0072, 0.9991, 0.4228], ["In", 0.2187, 0.2566, 0.4303], ["In", 0.0046, 0.5041, 0.4178], ["In", 0.2744, 0.7471, 0.4197], ["In", 0.4862, 0.9876, 0.42], ["In", 0.7658, 0.2634, 0.4224], ["In", 0.5918, 0.5142, 0.428], ["In", 0.7492, 0.7625, 0.4233], ["P", 0.1311, 0.3779, 0.3791], ["P", 0.366, 0.1378, 0.3874], ["P", 0.1309, 0.8691, 0.383], ["P", 0.399, 0.6076, 0.3858], ["P", 0.6312, 0.3684, 0.3781], ["P", 0.8826, 0.1283, 0.381], ["P", 0.6165, 0.8719, 0.3775], ["P", 0.8738, 0.6333, 0.3813], ["In", 0.0029, 0.252, 0.3385], ["In", 0.2508, 0.0037, 0.3413], ["In", 0.0036, 0.7526, 0.3388], ["In", 0.2615, 0.5077, 0.3405], ["In", 0.4928, 0.2452, 0.3396], ["In", 0.7494, 0.0015, 0.3405], ["In", 0.4944, 0.7421, 0.3389], ["In", 0.7536, 0.5041, 0.338], ["P", 0.125, 0.125, 0.2968], ["P", 0.375, 0.375, 0.2968], ["P", 0.125, 0.625, 0.2968], ["P", 0.375, 0.875, 0.2968], ["P", 0.625, 0.125, 0.2968], ["P", 0.875, 0.375, 0.2968], ["P", 0.625, 0.625, 0.2968], ["P", 0.875, 0.875, 0.2968], ["In", 0.0, 0.0, 0.2544], ["In", 0.25, 0.25, 0.2544], ["In", 0.0, 0.5, 0.2544], ["In", 0.25, 0.75, 0.2544], ["In", 0.5, 0.0, 0.2544], ["In", 0.75, 0.25, 0.2544], ["In", 0.5, 0.5, 0.2544], ["In", 0.75, 0.75, 0.2544], ["P", 0.125, 0.375, 0.212], ["P", 0.375, 0.125, 0.212], ["P", 0.125, 0.875, 0.212], ["P", 0.375, 0.625, 0.212], ["P", 0.625, 0.375, 0.212], ["P", 0.875, 0.125, 0.212], ["P", 0.625, 0.875, 0.212], ["P", 0.875, 0.625, 0.212], ["In", 0.0, 0.25, 0.1696], ["In", 0.25, 0.0, 0.1696], ["In", 0.0, 0.75, 0.1696], ["In", 0.25, 0.5, 0.1696], ["In", 0.5, 0.25, 0.1696], ["In", 0.75, 0.0, 0.1696], ["In", 0.5, 0.75, 0.1696], ["In", 0.75, 0.5, 0.1696], ["P", 0.125, 0.125, 0.1272], ["P", 0.375, 0.375, 0.1272], ["P", 0.125, 0.625, 0.1272], ["P", 0.375, 0.875, 0.1272], ["P", 0.625, 0.125, 0.1272], ["P", 0.875, 0.375, 0.1272], ["P", 0.625, 0.625, 0.1272], ["P", 0.875, 0.875, 0.1272], ["In", 0.0007, 0.0016, 0.0866], ["In", 0.2541, 0.2488, 0.0844], ["In", 0.0022, 0.4972, 0.0852], ["In", 0.2557, 0.7486, 0.0835], ["In", 0.5007, 0.9948, 0.0825], ["In", 0.7457, 0.2519, 0.0856], ["In", 0.4911, 0.5057, 0.082], ["In", 0.752, 0.7458, 0.0871], ["P", 0.1277, 0.3725, 0.0405], ["P", 0.3622, 0.1154, 0.0391], ["P", 0.1308, 0.8833, 0.046], ["P", 0.371, 0.6289, 0.0337], ["P", 0.6127, 0.3673, 0.042], ["P", 0.8763, 0.1286, 0.047], ["P", 0.6286, 0.8594, 0.0432], ["P", 0.8789, 0.6285, 0.0434], ["In", 0.0031, 0.2374, 0.0007], ["In", 0.2186, 0.012, 0.9936], ["In", 0.9856, 0.7792, 0.0051], ["In", 0.1849, 0.5426, 0.0009], ["In", 0.5088, 0.2195, 0.0001], ["In", 0.768, 0.9887, 0.0076], ["In", 0.5251, 0.7397, 0.9916], ["In", 0.7638, 0.4797, 0.0092], ["O", 0.0218, 0.3688, 0.6401], ["O", 0.0544, 0.6981, 0.4983], ["O", 0.7586, 0.154, 0.7361], ["O", 0.2505, 0.9167, 0.7478], ["Si", 0.6655, 0.1327, 0.856], ["O", 0.641, 0.6568, 0.4506], ["O", 0.0774, 0.0988, 0.9744], ["Al", 0.7748, 0.4028, 0.5718], ["O", 0.2969, 0.8849, 0.5342], ["O", 0.9383, 0.1164, 0.6831], ["Al", 0.9059, 0.0321, 0.8722], ["Al", 0.0259, 0.227, 0.6664], ["O", 0.0089, 0.1044, 0.9025], ["O", 0.7235, 0.1361, 0.6517], ["Si", 0.8344, 0.4262, 0.4811], ["Si", 0.1616, 0.6232, 0.4835], ["O", 0.5997, 0.6722, 0.833], ["O", 0.1017, 0.6915, 0.9106], ["Si", 0.6904, 0.6635, 0.8681], ["O", 0.0093, 0.3085, 0.931], ["O", 0.0416, 0.8192, 0.7201], ["Al", 0.6116, 0.422, 0.7653], ["Al", 0.0282, 0.3485, 0.8149], ["O", 0.1391, 0.6045, 0.4372], ["O", 0.5337, 0.3374, 0.6655], ["O", 0.2897, 0.4504, 0.644], ["Si", 0.9167, 0.0366, 0.5066], ["Si", 0.9243, 0.669, 0.5066], ["O", 0.7791, 0.4873, 0.9473], ["O", 0.5316, 0.3285, 0.7409], ["O", 0.4056, 0.0696, 0.5578], ["Al", 0.9856, 0.4561, 0.6812], ["Al", 0.8137, 0.8332, 0.9243], ["Al", 0.6007, 0.9997, 0.9483], ["Si", 0.4031, 0.7861, 0.6862], ["Al", 0.3633, 0.8199, 0.4972], ["Al", 0.267, 0.4385, 0.6916], ["O", 0.9433, 0.3353, 0.7057], ["O", 0.7702, 0.0806, 0.8788], ["O", 0.8373, 0.9407, 0.7027], ["O", 0.3339, 0.6106, 0.5959], ["Si", 0.7335, 0.01, 0.4567], ["O", 0.9201, 0.9209, 0.906], ["O", 0.9006, 0.5693, 0.6732], ["O", 0.4973, 0.7885, 0.5135], ["Si", 0.2709, 0.0143, 0.7794], ["Si", 0.2833, 0.001, 0.5577], ["O", 0.5673, 0.0522, 0.8394], ["O", 0.4132, 0.2361, 0.9378], ["O", 0.8415, 0.767, 0.4863], ["Si", 0.7732, 0.6102, 0.6626], ["Al", 0.41, 0.6114, 0.7525], ["O", 0.3762, 0.8777, 0.4492], ["O", 0.9466, 0.2584, 0.7832], ["O", 0.8911, 0.5531, 0.4825], ["O", 0.8076, 0.6183, 0.8489], ["O", 0.722, 0.9159, 0.9528], ["O", 0.4892, 0.1402, 0.6996], ["O", 0.5819, 0.1081, 0.9156], ["O", 0.852, 0.3581, 0.5207], ["O", 0.3183, 0.029, 0.9387], ["O", 0.1993, 0.0798, 0.5337], ["Al", 0.0321, 0.2884, 0.7423], ["Si", 0.0368, 0.9791, 0.7953], ["Al", 0.3851, 0.8961, 0.9226], ["O", 0.5188, 0.5148, 0.6213], ["Al", 0.9219, 0.4223, 0.945], ["Al", 0.6905, 0.3468, 0.833], ["O", 0.8846, 0.3602, 0.9902], ["O", 0.1131, 0.3866, 0.7729], ["O", 0.8532, 0.9467, 0.5348], ["O", 0.4279, 0.9129, 0.8766], ["O", 0.0144, 0.9773, 0.4824], ["O", 0.5865, 0.3799, 0.9378], ["O", 0.7083, 0.4025, 0.4634], ["Al", 0.8164, 0.8015, 0.7168], ["O", 0.2686, 0.7861, 0.6801], ["O", 0.8288, 0.2483, 0.5807], ["Si", 0.3255, 0.1503, 0.9144], ["O", 0.9446, 0.0207, 0.8258], ["Al", 0.71, 0.2006, 0.6087], ["Si", 0.6052, 0.4303, 0.6418], ["Al", 0.9861, 0.9875, 0.7056], ["O", 0.0665, 0.2784, 0.8566], ["O", 0.1269, 0.8975, 0.9459], ["O", 0.6828, 0.9191, 0.4881], ["O", 0.2041, 0.2118, 0.9129], ["O", 0.6089, 0.2617, 0.868], ["O", 0.7961, 0.3992, 0.8631], ["O", 0.1265, 0.1189, 0.4457], ["Al", 0.7642, 0.6387, 0.5709], ["O", 0.3741, 0.1264, 0.8716], ["O", 0.9017, 0.7178, 0.9444], ["O", 0.2424, 0.9791, 0.6011], ["O", 0.8941, 0.676, 0.5504], ["O", 0.7575, 0.6524, 0.6194], ["O", 0.636, 0.0861, 0.4377], ["Al", 0.9367, 0.2646, 0.5482], ["O", 0.3415, 0.3055, 0.7025], ["O", 0.975, 0.4803, 0.8261], ["Si", 0.4353, 0.0439, 0.671], ["O", 0.6317, 0.5667, 0.8956], ["O", 0.6028, 0.5888, 0.9718], ["Si", 0.771, 0.8506, 0.5157], ["O", 0.2998, 0.0832, 0.6731], ["Al", 0.1807, 0.0455, 0.6395], ["O", 0.3065, 0.7755, 0.9328], ["O", 0.4007, 0.6051, 0.8034], ["O", 0.3786, 0.9931, 0.8076], ["O", 0.0395, 0.8401, 0.7957], ["O", 0.7187, 0.7747, 0.8917], ["O", 0.6892, 0.4992, 0.6701], ["O", 0.0235, 0.5332, 0.9621], ["O", 0.4589, 0.713, 0.6514], ["O", 0.4805, 0.0581, 0.6286], ["Si", 0.5316, 0.5763, 0.8098], ["O", 0.985, 0.1471, 0.5231], ["Si", 0.5573, 0.8005, 0.5537], ["O", 0.1694, 0.5062, 0.5054], ["O", 0.1257, 0.2278, 0.7083], ["O", 0.8995, 0.4677, 0.5894], ["O", 0.0121, 0.0287, 0.753], ["O", 0.0597, 0.3438, 0.5606], ["O", 0.1244, 0.5248, 0.599], ["O", 0.818, 0.0976, 0.4799], ["Si", 0.0726, 0.229, 0.8991], ["O", 0.2904, 0.133, 0.7575], ["Si", 0.5167, 0.0495, 0.5838], ["Si", 0.4364, 0.0191, 0.8482], ["Si", 0.4816, 0.277, 0.7025], ["Si", 0.6444, 0.5052, 0.9366], ["O", 0.5747, 0.4455, 0.8192], ["Si", 0.0258, 0.4309, 0.5979], ["O", 0.0851, 0.6398, 0.7642], ["O", 0.9125, 0.3683, 0.4463], ["O", 0.6173, 0.1369, 0.5766], ["O", 0.2831, 0.4045, 0.5671], ["Al", 0.1265, 0.1319, 0.4967], ["O", 0.1053, 0.1649, 0.6308], ["O", 0.7098, 0.5178, 0.5508], ["O", 0.4531, 0.9166, 0.6858], ["O", 0.5327, 0.6973, 0.5816], ["O", 0.6761, 0.3558, 0.6101], ["O", 0.1224, 0.4777, 0.7019], ["O", 0.1621, 0.0228, 0.8084], ["Si", 0.8791, 0.5046, 0.8565], ["O", 0.8745, 0.7406, 0.7567], ["Al", 0.7924, 0.0959, 0.6926], ["O", 0.4976, 0.8868, 0.9556], ["Al", 0.5487, 0.2532, 0.9141], ["Al", 0.18, 0.867, 0.7074], ["O", 0.739, 0.3703, 0.7814], ["O", 0.924, 0.9289, 0.9822], ["O", 0.6167, 0.0856, 0.9904], ["O", 0.6988, 0.7754, 0.5465], ["O", 0.9419, 0.5267, 0.8995], ["Al", 0.7986, 0.229, 0.7746], ["O", 0.7369, 0.7124, 0.6906], ["O", 0.5606, 0.5625, 0.7616], ["O", 0.8183, 0.9322, 0.4304], ["Si", 0.4581, 0.6352, 0.6138], ["Si", 0.2618, 0.4944, 0.6013], ["Al", 0.2626, 0.1767, 0.7122], ["O", 0.2748, 0.7036, 0.4813], ["O", 0.3011, 0.5215, 0.7346], ["Si", 0.9925, 0.626, 0.9281], ["Al", 0.0076, 0.992, 0.9428], ["O", 0.1847, 0.2768, 0.4925], ["O", 0.1122, 0.9685, 0.6772], ["O", 0.7278, 0.1977, 0.8189], ["Si", 0.1743, 0.7696, 0.9407], ["O", 0.5584, 0.9201, 0.575], ["Si", 0.0104, 0.7537, 0.761], ["Al", 0.1879, 0.3798, 0.5303], ["O", 0.4357, 0.7282, 0.7262], ["O", 0.1472, 0.7078, 0.9824], ["Al", 0.1511, 0.5184, 0.7506]]}, "definitions": "The barrier for holes is the channel's valence edge less the insulator's, and that for electrons is the insulator's conduction edge less the channel's. By our own rule, the glass's valence edge passes over one filled level for every 20 anions, which in oxides usually puts it 0.2 to 0.7 eV under the highest, and with nitrogen can put it further. Its conduction edge passes over up to as many empty levels that are spread over fewer than ten atoms.", "run_times": ["r²SCAN and HSE06 on the channel's crystal in our DFT code (8 atoms): 28 s on 16 vCPUs (AMD EPYC).", "melt, quench and vibrations of the glass with PET-MAD, 6 runs (121 atoms): 1,973 to 2,787 s each on 4 vCPUs (AMD EPYC).", "r²SCAN relaxation of the glass in our DFT code, 6 runs (121 atoms): 88 to 274 s each on 16 vCPUs (AMD EPYC).", "levels of the glass in our DFT code, once with HSE06 and twice with dielectric-dependent PBE0, 6 runs (121 atoms): 221 to 248 s each on 16 vCPUs (AMD EPYC).", "melt and quench of the insulator on the channel with PET-MAD, 10 runs (265 atoms): 907 to 1,501 s each on 16 vCPUs (AMD EPYC, Intel Xeon).", "r²SCAN relaxation of the stack in our DFT code, 10 runs (265 atoms): 253 to 641 s each on 16 vCPUs (Intel Xeon)."]}